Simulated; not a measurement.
{"formula": "NH6AsO4", "space_group": "I-42d", "property": "relaxed structure and ground state", "method": {"name": "r²SCANh", "program": "dft", "in_general": "The crystal is relaxed with density functional theory in a plane-wave PAW code, using r²SCANh, a hybrid of r²SCAN with a tenth of exact exchange, with spin. DFT starts from a learned potential's guess (PET-MAD or PET-OMat) where that lies near the starting structure, and from the starting structure too where the guess goes far. A few collinear magnetic orders are tried wherever a moment survives, and the relaxation keeps the starting symmetry unless such an order lowers it. All this is at 0 K, for perfectly ordered crystals, without zero-point energy, spin–orbit coupling, a Hubbard U or long-range dispersion forces. Here r²SCAN relaxes each crystal first and searches its magnetic orders. r²SCANh then relaxes it again on a coarser k-mesh, and its energy is corrected to the usual mesh by the change that r²SCAN shows between the two. That leaves an error of about 2 meV per atom in an insulator, and up to 20 in a metal. Where both functionals give a crystal no moments and a gap of over 0.15 eV, and r²SCAN shows that the coarser mesh displaces its structure, that is corrected in the same way.", "caveats": ["In the real crystal, the H of each of the shortest hydrogen bonds lies in one of two places at random. Here it lies midway between them."]}, "values": {"volume_Å3_per_atom": 9.3, "density_g_per_cm3": 2.37, "formation_energy_eV_per_atom": -0.937, "band_gap_eV": 6.07, "least_direct_gap_eV": 6.19, "magnetic_order": "none"}, "structure": {"cell": {"a": 7.564, "c": 7.804}, "sites": [["N", "4a", 0, 0, 0], ["H", "8d", 0.3455, 0.25, 0.125], ["H", "16e", 0.0196, 0.6104, 0.3242], ["As", "4b", 0, 0, 0.5], ["O", "16e", 0.0917, 0.6598, 0.8712]], "relaxed_in": "r²SCANh", "starting_structure": "a calculated one from the Materials Project", "before_relaxation": {"space_group": "I-42d", "cell": {"a": 7.633, "c": 8.01}, "sites": [["N", "4a", 0, 0, 0], ["H", "8d", 0.3428, 0.25, 0.125], ["H", "16e", 0.0155, 0.6114, 0.323], ["As", "4b", 0, 0, 0.5], ["O", "16e", 0.0913, 0.6644, 0.8693]]}}, "notes_on_the_results": {"notes": ["Relaxed NH₆AsO₄: space group I-42d, 24 atoms in the primitive cell, 9.30 Å³ per atom, 2.37 g/cm³", "Neighbours: N has 4 H at 1.03 Å. H1 has 2 O at 1.20 Å (176° apart). H2 has 1 N at 1.03 Å, and faces 1 O at 1.87 Å (N–H···O 158°). As has 4 O at 1.68 Å [AsO₄ tetrahedron]. O has 1 H at 1.20 Å and 1 As at 1.68 Å.", "Formation energy: −0.937 eV per atom, from N₂ molecules, H₂ molecules, grey As (space group R-3m) and O₂ molecules.", "Magnetism: no moments.", "r²SCAN had relaxed the crystal to 9.34 Å³ per atom.", "Band gap (r²SCANh): 6.07 eV, indirect, from a point near k = (0.37, 0.37, 0.02) to Γ. The least direct gap is 6.19 eV, at Γ. On this structure r²SCAN's gap is 5.15 eV, and its least direct gap is 5.25 eV. Here k is in the reciprocal axes of the conventional cell."]}, "run_times": {"this_calculation": ["r²SCAN single point, 3 runs (24 atoms): from 4 s (16 k-points) to 18 s (45 k-points, spin-polarised) on 4 vCPUs, summing to 39 s.", "r²SCAN relaxation (24 atoms, 45 k-points, 8 steps): 37 s on 4 vCPUs (AMD EPYC).", "r²SCAN relaxation (24 atoms, 192 k-points, 2 steps): 11 s on 16 vCPUs (AMD EPYC).", "r²SCANh relaxation (24 atoms, 16 k-points, 4 steps): 34 s on 16 vCPUs (AMD EPYC).", "r²SCAN single point with band energies, 2 runs (24 atoms, 45 k-points): 8 s (bands at 14 k-points) and 15 s (bands at 37 k-points) on 4 vCPUs (AMD EPYC).", "r²SCANh single point with band energies (24 atoms, 3×3×3 k-mesh, bands at 1 k-point): 15 s on 16 vCPUs (AMD EPYC).", "Together these used 23 vCPU-minutes."]}}